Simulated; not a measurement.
{"formula": "UFe4P12", "space_group": "Im-3", "property": "surface energy and band edges", "of": {"face": "(1 0 0)", "terminations": ["UP4, with 4 P at 1.17 Å beneath it as cut", "4 P, with 4 Fe at 0.77 Å beneath it as cut"]}, "method": {"name": "r²SCAN on a slab", "program": "dft", "known_error": "We haven't tested such a face's values against measurement."}, "notes": ["The slab was started in the crystal's magnetic order, and no other was tried at the face.", "Its f electrons can settle in other orbitals than the crystal's, which isn't checked directly. In our tests that moved a metal's surface energy by about 0.1 J/m², and made an oxide's far too high.", "The surface stress is rough: in our test on one face of a metal, it went from 0.8 to 1.9 N/m with the mesh and the thickness.", "The moments are sizes, for each element's outermost atoms, however deep those lie. Each is within a sphere whose radius is about 0.4 of its atom's shortest bond, so a change in that bond at the face changes the value by that alone.", "The slab's two sides differ, so its energy and stress are their means, and any pair of numbers is in the order of the terminations.", "The slab's atoms weren't shaken in DFT, so any distortion that orders the orbitals at the face may have been missed. In our tests with a U on six faces whose ions have a choice of orbitals, shaking lowered two surface energies, by 12 and 23%.", "The slab is bare and stoichiometric. A learned potential (PET-OMat) chose its cut and starting positions, from which r²SCAN relaxed it, with its middle held. A reconstruction may have been missed.", "The remaining notes are on the crystal's structure and ground state.", "A partly filled 5f shell has several states in r²SCAN, and a calculation can end in one that is up to 0.1 eV per atom above the lowest, with another gap and another ranking of the magnetic orders.", "The ground state's moments on uranium are the spins alone, without the orbital moments that spin–orbit coupling brings. The real moments on uranium, and their order, may be quite different, or they may vanish.", "r²SCAN can choose the wrong magnetic order, or give one to a crystal that really has none."], "caution": "Some of these results are doubtful; see the notes after them.", "values": {"mean_surface_energy_J_per_m2": 1.54, "ionisation_energy_eV": null, "electron_affinity_eV": null, "work_function_eV": [4.58, 4.93], "mean_tensile_surface_stress_averaged_over_directions_N_per_m": 0.5, "outer_atoms_move_out_from_slab_middle_A": [{"U": -0.17, "P": 0.06}, {"P": -0.15}], "moment_within_spheres_of_topmost_atoms_μB": [{"U": 2.27}, {"U": 1.82}], "their_moment_within_spheres_in_the_crystal_μB": [{"U": 1.91}, {"U": 1.91}]}, "structure": {"cell": {"a": 7.746}, "sites": [["U", "2a", 0, 0, 0], ["Fe", "8c", 0.25, 0.25, 0.25], ["P", "24g", 0, 0.1511, 0.35]], "relaxed_in": "r²SCAN", "starting_structure": "a calculated one from the Materials Project", "slab": {"atoms": 102, "thickness_A": 11.6, "surface_cell": {"a": 10.95, "b": 10.95, "gamma": 89.9}}}, "ground_state": {"method": "r²SCAN", "program": "dft", "energy_above_hull_meV_per_atom": 0, "magnetic_order": "ferromagnetic", "kind_of_order_is_decided_in_this_method": false}, "notes_on_the_results": {"notes": ["Those differ slightly, which adds to the error of any difference between the runs, and can by itself fail a check.", "The slab has no gap. That may be because its faces have states of their own or charge passes between them, but also because its d or f electrons have filled other orbitals than in the crystal, so all its values are doubtful.", "A thicker slab gave no result, so no band edges are given, and its other values are from one thin slab alone. A run needed more time or memory than it was given.", "The cut breaks 6.7 Fe–P (2.22 Å), 6.7 P–P (2.33 to 2.34 Å) and 6.7 U–P (2.95 Å) bonds per nm², besides 6.7 U–Fe (3.35 Å) contacts, for the two new faces together.", "The values leave out spin–orbit coupling, which takes the crystal's gap from 0.38 to 0.35 eV, and can move both band edges.", "The remaining notes are on the crystal's structure and ground state.", "In r²SCAN, a gap as narrow as this crystal's is often half the real one, or less."]}, "run_times": {"this_property": ["The learned potential PET-OMat, first guess at the structure, which DFT may not use (34 atoms): 9 s on 4 vCPUs (Intel Xeon).", "The learned potential PET-OMat, screening and relaxations of candidate slabs, 5 runs: from 8 s (at most 96 atoms) to 5.2 min (at most 96 atoms, 2 faces) on 16 vCPUs, summing to 12 min.", "r²SCAN single point, 29 runs (spin-polarised): from 20 s (34 atoms, 81 k-points) to 43 min (170 atoms, 16 k-points, cell with vacuum) on 16 vCPUs, summing to 3.5 h.", "r²SCAN single point, 7 runs (spin-polarised, cell with vacuum): from 7.7 min (170 atoms, 25 k-points) to 53 min (170 atoms, 49 k-points) on 32 vCPUs, summing to 3.6 h.", "r²SCAN relaxation in a fixed cell, 12 runs (spin-polarised, cell with vacuum): from 74 s (34 atoms, 16 k-points, 6 steps) to 36 min (136 atoms, 8 k-points, 21 steps) on 16 vCPUs, summing to 2.0 h.", "r²SCAN relaxation in a fixed cell, 3 runs (spin-polarised, cell with vacuum): from 9.8 min (136 atoms, 18 k-points, 7 steps) to 66 min (170 atoms, 15 k-points, 9 steps) on 32 vCPUs, summing to 1.8 h.", "r²SCAN relaxation in a fixed cell (102 atoms, 16 k-points, spin-polarised, cell with vacuum, 4 steps): 53 min on 32 vCPUs (AMD EPYC).", "r²SCAN single point (102 atoms, 25 k-points, spin-polarised, cell with vacuum): 68 min on 32 vCPUs (Intel Xeon).", "r²SCAN relaxation in a fixed cell, with its SCF unconverged, 2 runs (170 atoms, 16 k-points, spin-polarised, cell with vacuum): 5.7 to 14 h each on 32 vCPUs (Intel Xeon).", "r²SCAN relaxation in a fixed cell, out of memory (170 atoms, 16 k-points, spin-polarised, cell with vacuum): 9 s on 32 vCPUs (Intel Xeon).", "HSE06 single point with band energies, 2 runs (17 atoms, 3×3×3 k-mesh, bands at 4 k-points, spin-polarised): 1.7 to 4.6 min each on 16 vCPUs (AMD EPYC).", "PBEsol+U single point, 2 runs (17 atoms, 16 k-points, spin-polarised): 14 to 17 s each on 4 vCPUs (AMD EPYC).", "PBEsol+U search for the lowest filling of the orbitals (17 atoms, 16 k-points, spin-polarised, light settings): 71 s on 4 vCPUs (AMD EPYC).", "r²SCAN single point with band energies (17 atoms, 3×3×3 k-mesh, bands at 1 k-point, spin-polarised): 20 s on 4 vCPUs (Intel Xeon).", "r²SCAN single point with band energies, 2 runs (spin-polarised): 12 s (17 atoms, 100 k-points, bands at 1 k-point) and 24 min (136 atoms, 15 k-points, bands at 17 k-points, cell with vacuum) on 16 vCPUs.", "HSE06 single point, with its SCF unconverged (34 atoms, 9 k-points, spin-polarised, cell with vacuum): 2.4 min on 16 vCPUs (AMD EPYC).", "HSE06 single point, with its SCF unconverged, 6 runs (spin-polarised, cell with vacuum): from 11 min (68 atoms, 6 k-points) to 88 min (102 atoms, 9 k-points) on 32 vCPUs, summing to 3.8 h.", "HSE06 single point (34 atoms, 9 k-points, spin-polarised, cell with vacuum): 2.3 h on 16 vCPUs (AMD EPYC).", "HSE06 single point, unfinished, 2 runs (68 atoms, 6 k-points, spin-polarised, cell with vacuum): 6.3 h each on 32 vCPUs (Intel Xeon).", "Together these used 1532 vCPU-hours.", "These runs were for 6 cuts of its faces together."]}}